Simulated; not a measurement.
{"material": "amorphous Si₈₀B₂₀ oxide", "family": "silicate glasses and oxynitrides", "design": {"base": "Si", "second": "B", "second_percent": 20, "third": null, "third_percent": 0, "fourth": null, "fourth_percent": 0, "nitrogen": 0}, "nominal_atomic_percent": {"B": 6.9, "O": 65.52, "Si": 27.59}, "method": "One cell of this glass, which learned potentials quenched from the melt and DFT then relaxed. One cell's values scatter about the glass's. Springs kept the hot anions from pairing. So fast a quench leaves more disorder than a real glass has, and the composition may really crystallise or unmix. VASP then calculated the cells in r²SCAN+rVV10 at one k-point, without spin. A learned potential proposes how the ions follow a strain or a field, and directions in which it slides are pinned. That can leave one cell's modulus a fifth too high. The moduli are Voigt's averages, an upper bound. Neighbours are counted within 1.32 times the cation's usual distance to its three nearest anions, and their means are over the cations. The mean bond length averages each kind of bond's median. The formation energy is from the elements' crystals and molecules, with no correction. The electrons' responses are plain r²SCAN's. The spectrum is of independent electrons on a finer mesh, with the empty bands raised by HSE06's shift. Tauc's line is fitted where α is 30,000 to 200,000 per cm, and no gap is given where it ends well below the cells' lowest transitions. The index is at 633 nm, from ε∞ in a finite field, with that spectrum's dispersion.", "check_against_measurements": {"summary": "Against measurements on dense films and bulk glasses of oxides and oxynitrides, this method's mean error, and its root-mean-square error in a change, were: density 1% low and 5% (45 cases); Young's modulus 18% low and 21% (29 cases); index 1% high and 3% (34 cases); dielectric constant κ 3% low and 37% (76 cases); Tauc gap 13% low and 23% (31 cases, and 1 with no value). Over amorphous materials of all sorts, they were 1% high and 2% for 50 bond lengths, and 1% high and 13% for 53 coordination numbers. No formation energy or thermal conductivity was compared.", "properties": {"density": {"bar": "met", "least_change_taken_as_resolved": "12%"}, "Young's modulus": {"bar": "missed, with an error in a change of 21% (23% among films), against a bar of 11% and 64% for predicting no change", "least_change_taken_as_resolved": "26%"}, "refractive index": {"bar": "missed, with an error in a change of 4.1% among films, against a bar of 3.5% and 19% for predicting no change", "least_change_taken_as_resolved": "7%"}, "dielectric constant κ": {"bar": "missed, with an error in a change of 37% (45% among films), against a bar of 15% and 90% for predicting no change", "least_change_taken_as_resolved": "45%"}, "Tauc gap": {"bar": "missed, with an error in a change of 23%, against a bar of 9% and 39% for predicting no change", "least_change_taken_as_resolved": "26%"}, "mean bond length": {"bar": "missed, with an error in a change of 2.7% among films, against a bar of 2% and 22% for predicting no change", "least_change_taken_as_resolved": "4%"}, "mean coordination number": {"bar": "missed, with an error in a change of 13% (15% among films), against a bar of 10% and 69% for predicting no change", "least_change_taken_as_resolved": "17%"}}}, "atoms_in_the_cell": {"B": 6, "O": 63, "Si": 27}, "density_g_per_cm3": 2.179, "youngs_modulus_gpa": 49.703, "mean_coordination": 3.879, "mean_bond_length_angstrom": 1.582, "formation_energy_ev_per_atom": -2.872, "static_dielectric_constant": 3.859, "refractive_index": 1.47, "tauc_gap_ev": 7.738, "bulk_modulus_gpa": 28.388, "shear_modulus_gpa": 20.569, "electronic_dielectric_constant": 2.137, "hse06_gap_between_levels_at_gamma_ev": 5.77, "failures": [], "structure_from_the_learned_potential": {"cubic_cell_side_angstrom": 11.25, "positions_angstrom": {"B": [[6.982, 10.071, 1.126], [0.887, 4.604, 3.332], [5.255, 6.338, 3.99], [11.141, 9.597, 9.057], [6.139, 0.422, 2.994], [2.57, 9.118, 9.366]], "O": [[7.238, 2.282, 10.921], [1.865, 1.434, 4.53], [6.277, 8.773, 1.23], [0.652, 1.207, 2.12], [8.59, 6.362, 5.04], [6.361, 5.593, 3.795], [3.647, 5.792, 9.527], [5.878, 1.6, 2.022], [10.383, 2.444, 4.465], [6.743, 1.736, 6.059], [2.155, 5.173, 7.441], [2.817, 5.99, 0.774], [8.313, 3.997, 3.853], [10.33, 7.247, 0.797], [6.306, 10.973, 0.153], [10.58, 9.549, 7.811], [4.32, 6.394, 2.98], [1.541, 3.512, 2.886], [7.058, 6.377, 7.945], [7.044, 3.903, 8.781], [2.212, 2.647, 7.374], [9.538, 8.0, 3.197], [7.089, 4.529, 6.139], [2.508, 11.227, 6.828], [8.53, 11.01, 6.692], [9.021, 7.073, 9.662], [4.122, 9.306, 6.033], [0.509, 4.05, 9.099], [2.975, 8.222, 10.398], [0.435, 1.257, 6.456], [2.44, 7.741, 4.932], [0.014, 3.849, 6.521], [0.11, 2.818, 0.075], [1.665, 5.593, 3.819], [5.568, 0.505, 4.199], [8.325, 9.793, 0.646], [10.791, 9.686, 1.488], [7.561, 1.327, 8.545], [10.773, 4.739, 3.259], [5.031, 7.014, 5.128], [10.346, 9.871, 10.128], [9.938, 5.0, 10.931], [5.051, 6.566, 0.417], [9.184, 2.277, 6.744], [0.863, 7.846, 2.762], [7.771, 6.504, 0.609], [3.911, 1.875, 5.753], [5.172, 0.022, 7.012], [3.66, 7.162, 7.296], [9.927, 0.655, 0.421], [11.138, 7.123, 5.104], [4.674, 1.973, 0.025], [1.245, 9.342, 9.208], [9.229, 8.797, 5.687], [6.895, 10.717, 2.471], [9.622, 2.658, 2.017], [3.569, 9.701, 8.65], [8.005, 8.838, 8.013], [6.521, 7.869, 9.98], [4.905, 4.824, 7.51], [3.225, 1.719, 2.298], [4.51, 4.05, 1.698], [9.395, 2.922, 9.545]], "Si": [[2.189, 1.45, 6.186], [6.147, 1.278, 0.274], [9.753, 3.461, 3.402], [7.98, 1.237, 6.976], [10.688, 8.193, 2.068], [3.82, 10.399, 7.187], [7.609, 5.133, 4.745], [10.647, 2.388, 6.068], [9.117, 9.571, 7.087], [4.416, 2.432, 1.564], [10.63, 3.723, 10.2], [3.772, 7.786, 5.814], [3.597, 5.678, 7.904], [9.272, 6.445, 11.144], [10.73, 1.814, 1.179], [1.2, 7.101, 4.167], [3.5, 6.773, 10.755], [7.67, 7.541, 8.872], [4.162, 5.614, 1.612], [5.284, 1.077, 5.746], [7.822, 2.637, 9.439], [9.617, 7.565, 4.757], [6.525, 4.889, 7.603], [9.81, 10.303, 0.346], [1.778, 1.922, 3.042], [1.207, 3.873, 7.627], [6.526, 7.517, 0.302]]}}, "structure_relaxed_by_dft": {"cubic_cell_side_angstrom": 11.175, "positions_angstrom": {"B": [[6.95, 9.966, 1.117], [0.886, 4.55, 3.329], [5.22, 6.318, 3.989], [11.095, 9.517, 8.961], [6.113, 0.387, 2.975], [2.585, 9.067, 9.337]], "O": [[7.203, 2.281, 10.856], [1.819, 1.313, 4.499], [6.208, 8.69, 1.235], [0.624, 1.158, 2.079], [8.565, 6.271, 4.997], [6.312, 5.561, 3.761], [3.544, 5.718, 9.493], [5.843, 1.568, 2.01], [10.31, 2.4, 4.392], [6.692, 1.764, 5.94], [2.146, 5.192, 7.321], [2.744, 5.931, 0.817], [8.231, 3.931, 3.796], [10.275, 7.179, 0.795], [6.288, 10.881, 0.131], [10.525, 9.513, 7.716], [4.259, 6.366, 3.001], [1.538, 3.444, 2.905], [7.023, 6.4, 7.819], [7.041, 3.961, 8.762], [2.197, 2.66, 7.306], [9.486, 7.957, 3.179], [7.034, 4.476, 6.097], [2.486, 0.0, 6.857], [8.488, 10.989, 6.615], [8.943, 7.025, 9.6], [4.115, 9.304, 6.033], [0.508, 4.077, 8.997], [2.97, 8.168, 10.368], [0.403, 1.27, 6.437], [2.453, 7.693, 4.948], [0.021, 3.868, 6.404], [0.158, 2.772, 0.032], [1.664, 5.528, 3.846], [5.512, 0.452, 4.166], [8.28, 9.651, 0.621], [10.749, 9.622, 1.469], [7.456, 1.373, 8.45], [10.698, 4.703, 3.21], [5.038, 7.005, 5.131], [10.297, 9.752, 10.039], [9.867, 4.939, 10.856], [4.987, 6.486, 0.442], [9.098, 2.342, 6.678], [0.89, 7.77, 2.754], [7.707, 6.419, 0.618], [3.856, 1.875, 5.667], [5.154, 0.1, 7.01], [3.683, 7.168, 7.316], [9.83, 0.629, 0.364], [11.074, 7.1, 5.103], [4.637, 1.945, 0.012], [1.266, 9.249, 9.107], [9.101, 8.721, 5.665], [6.892, 10.627, 2.452], [9.546, 2.641, 1.938], [3.601, 9.687, 8.672], [7.946, 8.866, 8.018], [6.43, 7.777, 9.914], [4.879, 4.808, 7.492], [3.193, 1.639, 2.276], [4.453, 3.996, 1.729], [9.363, 2.864, 9.456]], "Si": [[2.153, 1.435, 6.149], [6.117, 1.259, 0.259], [9.675, 3.425, 3.332], [7.908, 1.282, 6.891], [10.643, 8.131, 2.056], [3.819, 10.377, 7.206], [7.553, 5.072, 4.7], [10.558, 2.401, 5.999], [9.044, 9.545, 7.036], [4.372, 2.383, 1.56], [10.582, 3.693, 10.106], [3.787, 7.777, 5.824], [3.571, 5.664, 7.868], [9.205, 6.385, 11.073], [10.652, 1.777, 1.119], [1.218, 7.05, 4.175], [3.438, 6.704, 10.721], [7.604, 7.526, 8.812], [4.093, 5.557, 1.651], [5.235, 1.086, 5.683], [7.778, 2.649, 9.374], [9.549, 7.51, 4.736], [6.499, 4.896, 7.553], [9.754, 10.198, 0.316], [1.747, 1.846, 3.024], [1.199, 3.896, 7.528], [6.458, 7.429, 0.312]]}}, "run_times": ["melt and quench on the learned potential PET-MAD-S 1.6 (with VASP's single points, to correct its pressure), 6 runs (96 to 104 atoms): 5,919 to 7,232 s each on 4 vCPUs (AMD EPYC).", "r²SCAN+rVV10 relaxation in VASP, 6 runs (96 to 104 atoms): 268 to 739 s each on 16 vCPUs (AMD EPYC, Intel Xeon).", "r²SCAN response to a field in VASP, 4 runs (96 to 104 atoms): 901 to 1,893 s each on 16 vCPUs (AMD EPYC).", "r²SCAN+rVV10 force constants in VASP, 4 runs (96 to 104 atoms): 588 to 1,192 s each on 16 vCPUs (AMD EPYC).", "r²SCAN+rVV10 elastic constants in VASP, 6 runs (96 to 104 atoms): 375 to 1,231 s each on 16 vCPUs (AMD EPYC).", "HSE06 levels in VASP, 4 runs (96 to 104 atoms): 109 to 190 s each on 16 vCPUs (AMD EPYC).", "r²SCAN optical spectrum in VASP, 4 runs (96 to 104 atoms): 371 to 761 s each on 16 vCPUs (AMD EPYC).", "r²SCAN response to a field in VASP (again, by damped steps, as the Born charges had missed their sum rule), 2 runs (99 to 104 atoms): 1,239 to 1,521 s each on 16 vCPUs (AMD EPYC, Intel Xeon)."]}